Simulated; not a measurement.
{"formula": "SrMgGe", "space_group": "Pnma", "property": "effective masses", "method": {"name": "r²SCAN without spin–orbit coupling or phonons, as the bare bands' conductivity masses, averaged over each edge's carriers at 300 K", "program": "The DFT code and BoltzTraP2 26.3.1", "known_error": "In our tests against HSE06 with spin–orbit coupling, r²SCAN's mean masses were 8% off for the electrons of 12 semiconductors and 13% off for the holes of nine, which were mostly too light."}, "notes": ["A carrier's mass is the harmonic mean over directions.", "The distance to the next band is the least at one k-point, among the states within 0.1 eV of the edge.", "Coordinates of k are in the reciprocal axes of the conventional cell.", "The remaining notes are on the crystal's structure and ground state.", "A real form can lie above another if it is made at high pressure or temperature. DFT can also misrank two forms, as r²SCAN puts rutile above anatase, and hcp Co above bcc."], "caution": "The crystal's structure or ground state is in some doubt; see the notes after the results.", "structure": {"cell": {"a": 7.844, "b": 4.603, "c": 8.565}, "sites": [["Sr", "4c", 0.0151, 0.25, 0.1834], ["Mg", "4c", 0.1413, 0.25, 0.5629], ["Ge", "4c", 0.2804, 0.25, 0.8913]], "relaxed_in": "r²SCAN", "starting_structure": "a calculated one from the Materials Project"}, "values": {"electron_mass_mₑ": 0.29, "electron_masses_by_direction_mₑ": {"along b": 0.12, "along c": 0.78, "along a": 0.95}, "electron_density_of_states_mass_mₑ": 0.52, "effective_density_of_conduction_states_at_300_K_per_cm3": 9.4e+18, "conduction_bottom_at": "Γ", "distance_to_the_next_conduction_band_eV": 0.13, "hole_mass_mₑ": 0.44, "hole_masses_by_direction_mₑ": {"along a": 0.38, "along b": 0.43, "along c": 0.52}, "hole_density_of_states_mass_mₑ": 0.74, "effective_density_of_valence_states_at_300_K_per_cm3": 1.6e+19, "valence_top_at": "near k = (0, 0.05, 0)", "distance_to_the_next_valence_band_eV": 0.0}, "ground_state": {"method": "r²SCAN", "program": "dft", "energy_above_hull_meV_per_atom": 11, "magnetic_order": "none"}, "notes_on_the_results": {"notes": ["The valence band comes within 0.02 eV of its top at Γ too.", "The remaining notes are on the crystal's structure and ground state.", "The crystal lies 11 meV per atom above another structure of this formula, one built by analogy with a form of BaMgGe, in space group P4/nmm.", "In r²SCAN, a gap as narrow as this crystal's is often half the real one, or less."]}, "run_times": {"this_property": ["r²SCAN single point with band energies, 2 runs (12 atoms, 72 k-points): 10 s (bands at 1 k-point) and 13 s (bands at 40 k-points) on 4 vCPUs (AMD EPYC).", "r²SCAN single point with band energies, 5 runs (12 atoms, 72 k-points): from 17 s (bands at 246 k-points) to 28 s (bands at 225 k-points) on 16 vCPUs, summing to 1.8 min.", "BoltzTraP2, band interpolation and Boltzmann transport (12 atoms, 5 bands, 728 irreducible k-points): 12 s on 4 vCPUs (AMD EPYC).", "Together these used 30 vCPU-minutes."]}}